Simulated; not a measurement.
{"title": "HCl breaking the Si–O back bond of (*O)₃SiF, on amorphous SiO₂ with 1.4 free OH per nm², at site 1", "sort": "cleavage of a back bond", "process": "chemical etching, by neutral molecules or atoms in a vacuum, with no ions, light or solvent", "equation": "(*O)₃SiF + HCl(g) → (*O)₂SiClF + *OH", "notation": "A star marks an atom that is bound to the rest of the solid, a dot a dangling bond, and (g) one molecule or atom in the gas.", "surface": "amorphous SiO₂ with 1.4 free OH per nm². On the reacting Si atom, F took the place of OH. The values are those of this slab's site 1 alone, and a glass's other sites can differ widely, even with the same formula.", "molecules": ["HCl, hydrogen chloride"], "series": [{"series": "A molecule breaks one of a surface atom's bonds (the proton's relay: none; the surface: amorphous SiO₂ with 1.4 free OH per nm²; the site: 1; the bond: to *O (a back bond); the atom's end groups: F; the atom's bonds to the solid: 3)", "what_changes": "the etchant", "here": "HCl"}, {"series": "A molecule breaks one of a surface atom's bonds (the etchant: HCl; the proton's relay: none; the surface: amorphous SiO₂ with 1.4 free OH per nm²; the site: 1; the bond: to *O (a back bond); the atom's bonds to the solid: 3)", "what_changes": "the atom's end groups", "here": "F"}, {"series": "A molecule breaks one of a surface atom's bonds (the etchant: HCl; the proton's relay: none; the atom's end groups: F; the atom's bonds to the solid: 3; the kind of bond: one to the solid)", "what_changes": "the surface and its site, and where an atom has unlike bonds the one that breaks", "here": "amorphous SiO₂ with 1.4 free OH per nm²; site 1; (*O)₃SiF; bond to *O (a back bond)"}, {"series": "A molecule breaks one of a surface atom's bonds (the etchant: HCl; the proton's relay: none; the surface: amorphous SiO₂ with 1.4 free OH per nm²; the site: 1; the atom's end groups at first: F; the kind of bond: one to the solid; the earlier steps' gas: HF)", "what_changes": "the number of earlier steps on that atom", "here": "0, (*O)₃SiF, bond to *O (a back bond)"}], "method": {"slab": "The slab was cut from a glass that the learned potential PET-MAD-S 1.6 quenched from the melt, and that r²SCAN+rVV10 relaxed to zero stress. Its lower part is held, and the cut bonds there are capped with H or OH. That potential chose which silanols to condense, and annealed the top, and r²SCAN+rVV10 then chose among several forms. For this record DFT relaxed all but the 34 held atoms of the slab's 94 (Si₂₉H₇O₅₇F), in a periodic cell of 12.05 by 12.04 Å at 91° (1.45 nm²) that is 25 Å high. The cell's sides and the held atoms' places were set beforehand, with our DFT code, another plane-wave PAW code.", "dft": "Plane-wave PAW DFT in VASP 6.6.1, with a cutoff of 500 eV, the Γ point alone, Gaussian smearing of 0.01 eV and a dipole correction. Each gas is one molecule in a box, at the same cutoff. The PAW datasets are VASP's Cl_h, F_GW_new, H_GW, O_GW_new and Si, whose projectors are applied in real space on slabs. Structures were converged on r²SCAN+rVV10's own forces, to 0.03 eV/Å unless a doubt says otherwise, by our optimiser, in which a learned potential only chooses the next point. Each energy is then a single point from a fresh start, with its total moment held at a whole number. Where a closed shell on a slab had orbitals that polarise easily, or a narrow gap, a start with opposed moments was tried too, and a triplet if that won, if the gap was narrow or, in r²SCAN+rVV10, if one atom had filled and empty levels close together. A molecule with a small gap was tried at other total moments. Other methods began from r²SCAN+rVV10's moments, and on a slab kept an open shell's total. The lowest state is given, and that search can miss a lower one. The values in HSE06-D3(BJ), rev-vdW-DF2 and RPBE are such single points on r²SCAN+rVV10's structures, and not those methods' own minima or saddles. RPBE has no dispersion term, so can put a state that dispersion binds, as it does a large adsorbed molecule, far too high. Short launches in RPBE start each run, seed its spins, and print the charges of r²SCAN+rVV10's orbitals, which they then hold still. Their energies and forces, of which VASP can warn, aren't used. HSE06's exact exchange is on VASP's coarser grid (PRECFOCK = Fast), which by an estimate puts about 1% of such cases off by 0.02 to 0.05 eV, or over 10% of a small value.", "search": "Paths were searched with the potential PET-MAD (PET-MAD-S 1.6, learned from r²SCAN without spin), with D3(BJ) added. From 3 choices of reacting atoms it relaxed 179 poses with the bonds half made, tried to climb from 26 of them to saddles, and drove the bonds from 16 other starts, and found 25 paths, repeats included. 4 of the lowest paths were then tried in DFT. The record gives one that runs downhill from the gas if there is one, and otherwise the lowest, preferring those without side reactions. Each saddle has a negative curvature in DFT, and was followed down on both sides. A lower path, or another reaction altogether, may exist. Any barrier between the gas and the path's start wasn't searched for in DFT. Beside those counts, a second search from 40 new starts, with another learned potential, offered DFT no further path. The lowest product was also sought by a second search, from new starts. Adsorbed forms were then sought again, by 266 relaxations on PET-MAD, this time also keeping those in which a proton passes to a base. DFT relaxed 1 of the new forms, which gave the adsorbed complex. That further search for adsorbed forms also began on O atoms within 5.8 Å of the reacting atom, as it did in only a few like steps. It gave a distant form, in which the gas lies 5.2 Å from the nearest of the surface's reacting atoms.", "clusters": "A value “on a cluster” is the slab's in HSE06-D3(BJ), plus the named method's less HSE06-D3(BJ)'s on H6ClFO3Si2, which is cut from each structure around the reacting atoms, with H on its 5 cut bonds. A gas is its own cluster. Those runs are PySCF's, all-electron and scalar-relativistic (X2C), with density fitting and no counterpoise correction. The functionals are in x2c-TZVPPall with added diffuse functions, and the VV10 and rVV10 terms are evaluated on densities that were converged without them. CCSD(T) is on restricted Hartree–Fock orbitals in x2c-TZVPPall, with a frozen core, and without the empty natural orbitals that MP2 and HSE06 hardly fill. MP2 adds those orbitals and the step to x2c-QZVPPall with diffuse functions, without extrapolating. Whatever the cluster leaves out, such as most of a molecule's binding by dispersion, stays the hybrid's. As a test of the cut, the change from r²SCAN+rVV10 to HSE06-D3(BJ) in the barrier differs by 0.02 eV between cluster and slab, or 2% of that value. In six steps of deposition, ωB97M-V's values on a cluster lay a mean 0.07 eV (6%) from its values on the whole slab in our DFT code, mostly binding more, and 0.19 eV (25%) for one adsorption.", "zero_point_terms": "They are harmonic, from the vibrations of 8 atoms at and around the reacting bonds, with all the others held. DFT's are from central differences of 0.03 Å, which soften the turning of an X–H, so that a free H₂'s or HF's reads up to about 200i cm⁻¹. "}, "known_errors": ["Where 17 saddles from the same search were set against experiments, mostly for small molecules on silicon and metals, r²SCAN+rVV10's energy from the gas was off by 0.38 eV on average (70% of their mean size), and too low in 16. Against seven measured activation energies of eliminations from silanes, halodisilanes and germanes in the gas, r²SCAN+rVV10 with zero-point terms was off by 0.18 eV on average (8%), and missed our mark on the changes between like reactions (0.28 eV off, or about 100% of their mean size). On those molecules ωB97M-V (7%) and CCSD(T) (5%) met our marks. The highest step of one atom's removal didn't predict the measured activation energies of eight whole etches of Si and SiO₂, and missed our mark. Three of those, all by halogens or their atoms, had a stage for which no path to a stable product was found, and the other five were off by 0.8 eV on average (about 80%). These checks, and any counts of repeated searches, are from calculations in our DFT code, another code. The quickest 26 of 28 steps that were searched afresh in both codes had the same sort of outcome, though in one a search found only a part of the path. Their r²SCAN+rVV10 barriers and other energies differed by a mean 0.018 eV (under 2%), and by at most 0.05 eV but for two reaction energies (0.13 and 0.28 eV), whose searches probably found different products. The other 2 weren't compared.", "In a random 44 steps with a whole barrier, a harder search from another seed moved that by a mean 0.04 eV (3%), and lowered no highest saddle by over 0.05 eV, but in two it found only a barrier 0.3 or 0.5 eV (5 or 48%) higher. Of eight with a partial or stray path, it lowered one by 1.05 eV (75% of those barriers' mean). Of 11 with no barrier, it gave a saddle in one. ", "Energies are electronic ones, extrapolated to no smearing, with no zero-point, thermal or entropy terms and no spin–orbit coupling. They hold for this slab and coverage, and the slab's size wasn't varied for this case.", "A lower adsorbed form may still lie nearby. "], "doubts": ["This is one patch of 1.5 nm² of one glass, whose sites differ from each other and from other patches'. It has strained small rings, and hollows about 5 Å deep. Its two silanols are a vicinal pair, with no hydrogen bond. One top Si is strongly flattened, and may be unusually reactive."], "reacting_bonds": {"mechanism_searched": "The reacting Si atom gains Cl, and the O atom from which it parts gains H.", "site_and_mechanism": "directly", "bonds_to_form": ["Si79–Cl95", "O80–H96"], "bonds_to_break": ["Cl95–H96", "Si79–O80"]}, "outcome": "One saddle was found on the path.", "values": [{"quantity": "barrier", "definition": "The energy of the saddle less that of the adsorbed complex. The path itself starts 0.10 eV above the latter, and no barrier between those two was calculated. Each method takes its own largest such value, among the sound states that it calculated, so in RPBE it's from the path's start to the saddle.", "eV": {"r²SCAN+rVV10": 0.88, "CCSD(T) on a cluster": 1.16, "HSE06-D3(BJ)": 0.97, "rev-vdW-DF2": 0.94, "RPBE": 1.29, "ωB97M-V on a cluster": 1.04}, "agreement": "The slab's 3 methods with dispersion span 0.09 eV, or 10% of r²SCAN+rVV10's value.", "zero_point_term_to_add_eV": {"r²SCAN+rVV10": 0.03}}, {"quantity": "saddle's energy from the gas", "definition": "The energy of the saddle less that of the reactants apart. It's negative where the saddle lies below the gas's level.", "eV": {"r²SCAN+rVV10": 0.46, "CCSD(T) on a cluster": 0.76, "HSE06-D3(BJ)": 0.55, "rev-vdW-DF2": 0.55, "RPBE": 1.3, "ωB97M-V on a cluster": 0.63}, "agreement": "The slab's 3 methods with dispersion agree on the sign, and span 0.09 eV, or 20% of r²SCAN+rVV10's value. RPBE, without dispersion, has the same sign as r²SCAN+rVV10.", "zero_point_term_to_add_eV": {"r²SCAN+rVV10": 0.08}}, {"quantity": "reverse barrier", "definition": "The energy of the saddle less that of the path's end.", "eV": {"r²SCAN+rVV10": 1.66, "CCSD(T) on a cluster": 1.87, "HSE06-D3(BJ)": 1.77, "rev-vdW-DF2": 1.48, "RPBE": 1.68, "ωB97M-V on a cluster": 1.79}, "agreement": "The slab's 3 methods with dispersion span 0.29 eV, or 17% of r²SCAN+rVV10's value.", "zero_point_term_to_add_eV": {"r²SCAN+rVV10": -0.05}}, {"quantity": "largest rise", "definition": "Each method's own largest rise from one state to a later one, between the reactants and the products, among the states that it calculated. In r²SCAN+rVV10 it's from the adsorbed complex to the saddle.", "eV": {"r²SCAN+rVV10": 0.88, "CCSD(T) on a cluster": 1.16, "HSE06-D3(BJ)": 0.97, "rev-vdW-DF2": 0.94, "RPBE": 1.3, "ωB97M-V on a cluster": 1.04}, "agreement": "The slab's 3 methods with dispersion span 0.09 eV, or 10% of r²SCAN+rVV10's value.", "zero_point_term_to_add_eV": {"r²SCAN+rVV10": 0.03}}, {"quantity": "adsorption energy", "definition": "The energy of the adsorbed complex less that of the reactants apart. It's negative where the gas binds, before it reacts. Only places near the reacting sites were searched.", "eV": {"r²SCAN+rVV10": -0.42, "CCSD(T) on a cluster": -0.4, "HSE06-D3(BJ)": -0.42, "rev-vdW-DF2": -0.38, "RPBE": 0.12, "ωB97M-V on a cluster": -0.41}, "agreement": "The slab's 3 methods with dispersion agree on the sign, and span 0.04 eV, or 10% of r²SCAN+rVV10's value. RPBE, without dispersion, has the opposite sign to r²SCAN+rVV10.", "zero_point_term_to_add_eV": {"r²SCAN+rVV10": 0.05}}, {"quantity": "reaction energy", "definition": "The energy of the path's end less that of the reactants apart. It's negative where the step releases energy. The product is the minimum in which this path ends, and may not be the lowest.", "eV": {"r²SCAN+rVV10": -1.2, "CCSD(T) on a cluster": -1.1, "HSE06-D3(BJ)": -1.22, "rev-vdW-DF2": -0.93, "RPBE": -0.38, "ωB97M-V on a cluster": -1.16}, "agreement": "The slab's 3 methods with dispersion agree on the sign, and span 0.29 eV, or 24% of r²SCAN+rVV10's value. RPBE, without dispersion, has the same sign as r²SCAN+rVV10.", "zero_point_term_to_add_eV": {"r²SCAN+rVV10": 0.13}}, {"quantity": "reaction energy to the lowest product found", "definition": "The same equation's energy, to the lowest product of a separate search over sites and conformers, which a learned potential proposed and DFT relaxed. No path to that product was calculated. This case's series take this value. Its route or site: directly. In it Si79 is bonded to F94, O70, O68 and Cl95; O80 is bonded to H96 and Si75; Cl95 is bonded to Si79; H96 is bonded to O80.", "eV": {"r²SCAN+rVV10": -1.31, "HSE06-D3(BJ)": -1.33, "rev-vdW-DF2": -1.07, "RPBE": -0.66}, "agreement": "The slab's 3 methods with dispersion agree on the sign, and span 0.26 eV, or 20% of r²SCAN+rVV10's value. RPBE, without dispersion, has the same sign as r²SCAN+rVV10."}], "rate_constants": {"about": "log₁₀ of rates in s⁻¹ over one saddle at one site, by harmonic transition-state theory. Each takes its method's energies, and r²SCAN+rVV10's quantum vibrations of the atoms that the zero-point terms cover, with those under 50 cm⁻¹ raised to that. The spread is that of the methods with dispersion. It isn't the whole error, since tunnelling, other paths, anharmonic motion and the other atoms' entropy are left out. None is given where a barrier is too low for the theory, or from a molecule that the method binds by under 3kT. They haven't been checked against measurements, and aren't rates of growth or etching.", "tables": [{"of": "From the gas over the saddle. It's for a free site and an ideal gas at 1 Torr, and holds while adsorbed molecules mostly desorb again. None is given where they would mostly fill the site.", "rates": [{"celsius": 25, "log10_per_second": {"r²SCAN+rVV10": -6.7, "CCSD(T) on a cluster": -11.8, "HSE06-D3(BJ)": -8.2, "rev-vdW-DF2": -8.3, "RPBE": -20.9, "ωB97M-V on a cluster": -9.6}, "spread_in_decades": 5.1}, {"celsius": 250, "log10_per_second": {"r²SCAN+rVV10": -2.9, "CCSD(T) on a cluster": -5.8, "HSE06-D3(BJ)": -3.7, "rev-vdW-DF2": -3.8, "RPBE": -10.9, "ωB97M-V on a cluster": -4.5}, "spread_in_decades": 2.9}, {"celsius": 600, "log10_per_second": {"r²SCAN+rVV10": -0.8, "CCSD(T) on a cluster": -2.5, "HSE06-D3(BJ)": -1.3, "rev-vdW-DF2": -1.3, "RPBE": -5.6, "ωB97M-V on a cluster": -1.7}, "spread_in_decades": 1.7}]}, {"of": "From the adsorbed complex over the saddle. The molecule can desorb instead, so this doesn't rank gases by how readily they react.", "rates": [{"celsius": 25, "log10_per_second": {"r²SCAN+rVV10": -3.5, "CCSD(T) on a cluster": -8.3, "HSE06-D3(BJ)": -5.0, "rev-vdW-DF2": -4.4, "RPBE": null, "ωB97M-V on a cluster": -6.1}, "spread_in_decades": 4.8}, {"celsius": 250, "log10_per_second": {"r²SCAN+rVV10": 3.0, "CCSD(T) on a cluster": 0.3, "HSE06-D3(BJ)": 2.2, "rev-vdW-DF2": 2.5, "RPBE": null, "ωB97M-V on a cluster": 1.5}, "spread_in_decades": 2.7}, {"celsius": 600, "log10_per_second": {"r²SCAN+rVV10": 6.4, "CCSD(T) on a cluster": 4.8, "HSE06-D3(BJ)": 5.9, "rev-vdW-DF2": 6.1, "RPBE": null, "ωB97M-V on a cluster": 5.5}, "spread_in_decades": 1.6}]}, {"of": "Backwards from the path's end over the saddle.", "rates": [{"celsius": 25, "log10_per_second": {"r²SCAN+rVV10": -15.1, "CCSD(T) on a cluster": -18.5, "HSE06-D3(BJ)": -16.9, "rev-vdW-DF2": -12.0, "RPBE": -15.3, "ωB97M-V on a cluster": -17.2}, "spread_in_decades": 6.5}, {"celsius": 250, "log10_per_second": {"r²SCAN+rVV10": -3.4, "CCSD(T) on a cluster": -5.4, "HSE06-D3(BJ)": -4.5, "rev-vdW-DF2": -1.7, "RPBE": -3.6, "ωB97M-V on a cluster": -4.6}, "spread_in_decades": 3.7}, {"celsius": 600, "log10_per_second": {"r²SCAN+rVV10": 2.7, "CCSD(T) on a cluster": 1.6, "HSE06-D3(BJ)": 2.1, "rev-vdW-DF2": 3.8, "RPBE": 2.7, "ωB97M-V on a cluster": 2.0}, "spread_in_decades": 2.2}]}]}, "states": {"about": "All of these are r²SCAN+rVV10's, unless a key names another method. An atom's number is its place in the cell, and a bonded neighbour is any atom within about 1.3 times the sum of the covalent radii, which at a saddle can be a mere contact. Energies count from the surface before the step, with any arriving gas far away. An imaginary wavenumber is from DFT's curvature along a direction that the optimiser's model gave, so its size is roughly a lower limit. Stiff vibrations are the harmonic ones above 1300 cm⁻¹, of the atoms around the reacting bonds alone. A slab's gap and edges are those of the whole thin slab at its k-points, surface states and underside included, so they aren't the material's own. Where a molecule has no bound empty level, its LUMO is a state of its box. The dipole is the whole cell's, and is positive where its positive end is on top. Bader's charges are from VASP's smooth valence density, in basins that critic2 found, and in tests lay up to 0.23 e from those of our DFT code (about 6% of Si's, and 10% of H's). ", "in_order": [{"state": "the surface before the step", "is": "a minimum", "lengths_Å": {"Si79–O80": 1.66}, "bonded_neighbours_Å": {"Si79": "F94 1.58, O70 1.62, O68 1.64, O80 1.66", "O80": "Si79 1.66, Si75 1.67"}, "bader_charges_e": {"Si79": 3.25, "O80": -1.61}, "gap_eV": {"r²SCAN+rVV10": 5.76, "HSE06-D3(BJ)": 6.88}, "band_edges_from_the_vacuum_eV": {"r²SCAN+rVV10": {"highest_filled": -8.06, "lowest_empty": -2.29}, "HSE06-D3(BJ)": {"highest_filled": -8.99, "lowest_empty": -2.11}}, "dipole_e_Å": -0.5, "angles_deg": {"Si79–O80–Si75": 124}}, {"state": "the arriving gas", "is": "a molecule of HCl", "lengths_Å": {"Cl95–H96": 1.28}, "stiff_vibrations_per_cm": [2979], "bonded_neighbours_Å": {"Cl95": "H96 1.28", "H96": "Cl95 1.28"}, "bader_charges_e": {"Cl95": -0.3, "H96": 0.3}, "homo_lumo_gap_eV": {"r²SCAN+rVV10": 7.79, "HSE06-D3(BJ)": 8.3}}, {"state": "the adsorbed complex", "is": "a minimum off the path, the lowest that was found with the gas whole, which may lie at another site", "energy_eV": -0.42, "lengths_Å": {"Cl95–H96": 1.3, "H96–O38": 1.99, "Cl95–H92": 2.54}, "stiff_vibrations_per_cm": [2734], "bonded_neighbours_Å": {"O38": "Si34 1.64, Si45 1.65", "H92": "O91 0.96", "Cl95": "H96 1.30", "H96": "Cl95 1.30"}, "bader_charges_e": {"O38": -1.62, "H92": 0.67, "Cl95": -0.36, "H96": 0.37, "sum over the atoms from the gas": 0.0}, "gap_eV": {"r²SCAN+rVV10": 5.78, "HSE06-D3(BJ)": 6.91}, "dipole_e_Å": -0.6}, {"state": "the path's start", "is": "a minimum", "energy_eV": -0.32, "lengths_Å": {"Si79–Cl95": 3.93, "O80–H96": 2.02, "Cl95–H96": 1.3, "Si79–O80": 1.67}, "stiff_vibrations_per_cm": [2735], "bonded_neighbours_Å": {"Si79": "F94 1.58, O70 1.61, O68 1.63, O80 1.67", "O80": "Si79 1.67, Si75 1.69", "Cl95": "H96 1.30", "H96": "Cl95 1.30"}, "bader_charges_e": {"Si79": 3.25, "O80": -1.6, "Cl95": -0.36, "H96": 0.36, "sum over the atoms from the gas": 0.0}, "gap_eV": {"r²SCAN+rVV10": 5.73, "HSE06-D3(BJ)": 6.86}, "dipole_e_Å": -0.52}, {"state": "the saddle", "is": "a saddle", "energy_eV": 0.46, "lengths_Å": {"Si79–Cl95": 2.84, "O80–H96": 1.06, "Cl95–H96": 1.77, "Si79–O80": 1.87}, "angles_deg": {"H96–Cl95–Si79": 52, "O80–Si79–Cl95": 66, "Cl95–H96–O80": 144, "Si79–O80–H96": 96}, "stiff_vibrations_per_cm": [2293], "bonded_neighbours_Å": {"Si79": "F94 1.58, O70 1.60, O68 1.62, O80 1.87", "O80": "H96 1.06, Si75 1.75, Si79 1.87", "Cl95": "none", "H96": "O80 1.06"}, "bader_charges_e": {"Si79": 3.2, "O80": -1.53, "Cl95": -0.69, "H96": 0.64, "sum over the atoms from the gas": -0.05}, "gap_eV": {"r²SCAN+rVV10": 5.02, "HSE06-D3(BJ)": 5.87}, "dipole_e_Å": -0.52}, {"state": "the path's end", "is": "a minimum", "energy_eV": -1.2, "lengths_Å": {"Si79–Cl95": 2.04, "O80–H96": 0.96, "Cl95–H96": 3.49, "Si79–O80": 3.41}, "stiff_vibrations_per_cm": [3858], "bonded_neighbours_Å": {"Si79": "F94 1.57, O70 1.60, O68 1.62, Cl95 2.04", "O80": "H96 0.96, Si75 1.61", "Cl95": "Si79 2.04", "H96": "O80 0.96"}, "bader_charges_e": {"Si79": 3.19, "O80": -1.45, "Cl95": -0.75, "H96": 0.66, "sum over the atoms from the gas": -0.09}, "gap_eV": {"r²SCAN+rVV10": 6.03, "HSE06-D3(BJ)": 7.14}, "dipole_e_Å": -0.46}]}, "structures": {"about": "Positions in Å of the reacting groups and the atoms that hold them, with the vacuum along +z. The minima and saddles are r²SCAN+rVV10's. The slab is periodic in its plane, so two bonded atoms may be printed a cell apart.", "the path's start": "O68 11.74 6.09 13.32; O70 9.81 6.09 15.11; Si75 13.23 8.58 14.41; Si79 11.39 6.33 14.89; O80 12.08 7.78 15.35; F94 12.14 5.24 15.75; Cl95 9.42 9.21 16.70; H96 10.52 8.78 16.18", "the saddle": "O68 11.67 6.24 13.28; O70 9.81 5.66 15.11; Si75 13.31 8.64 14.38; Si79 11.24 6.33 14.85; O80 12.12 7.88 15.41; F94 12.23 5.41 15.68; Cl95 9.56 8.61 14.97; H96 11.25 8.48 15.47", "the path's end": "O68 11.55 6.09 13.24; O70 9.54 5.13 14.80; Si75 13.38 8.75 14.67; Si79 10.77 6.14 14.66; O80 12.85 8.39 16.15; F94 11.81 5.77 15.78; Cl95 10.00 8.00 14.98; H96 12.77 9.10 16.78"}, "run_times": ["search for the lowest product with the learned potential PET-MAD and D3(BJ) (96 atoms): 440 s on 16 vCPUs (AMD EPYC).", "search for the step's paths with the learned potential PET-MAD and D3(BJ) (96 atoms): 2,663 s on 16 vCPUs (AMD EPYC).", "starts for a second search with the learned potential PET-MAD and D3(BJ) (96 atoms): 361 s on 8 vCPUs (AMD EPYC).", "searches for saddles and their ends with a learned potential, and not DFT (96 atoms): 86 s on one shared H100.", "first guesses at the step's saddles with the learned potential PET-MAD and D3(BJ) (96 atoms): 340 s on 16 vCPUs (AMD EPYC).", "relaxations with a learned potential, and not DFT (96 atoms): 52 s on one shared H100.", "checks of the proposed structures with the learned potential PET-MAD and D3(BJ) (96 atoms): 43 s on 8 vCPUs (AMD EPYC).", "search for adsorbed complexes with the learned potential PET-MAD and D3(BJ), 2 runs (96 atoms): 522 to 784 s each on 16 vCPUs (AMD EPYC).", "single points of a molecule or a capped cluster in HSE06-D3(BJ), ωB97M-V, r²SCAN+rVV10, in a triple-zeta basis, in PySCF, 6 runs (2 to 13 atoms): 6 to 91 s each on 8 vCPUs (AMD EPYC).", "CCSD(T) of a molecule or a capped cluster in a triple-zeta basis, with MP2 in a quadruple-zeta one, in PySCF, 2 runs (2 to 11 atoms): 8 to 104 s each on 8 vCPUs (AMD EPYC).", "CCSD(T) of a molecule or a capped cluster in a triple-zeta basis, with MP2 in a quadruple-zeta one, in PySCF, 4 runs (13 atoms): 198 to 239 s each on 16 vCPUs (AMD EPYC, Intel Xeon)."]}